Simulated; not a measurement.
{"formula": "Cs3Zr2I9", "space_group": "P6_3/mmc", "property": "dielectric response", "method": {"name": "r²SCAN perturbation theory for the field, and r²SCAN+rVV10 finite displacements for the vibrations, at 0 K", "program": "dft", "known_error": "In our tests against measurements, in r²SCAN, electronic permittivities under 5, in transition metals' compounds, were typically 10% off (4 crystals), and static ones under 20 were 4% off (85, mostly measured at room temperature)."}, "notes": ["In our tests on crystals that have gaps under 1.5 eV and no Pb or Bi, the electronic permittivity was up to 40% off.", "The indices and the reflectance, at normal incidence, hold well below the gap and above the vibrations, and the polarisability is by Clausius and Mossotti's relation. A single permittivity is a mean over directions, and the single index and the reflectance follow from the mean electronic permittivity. The principal indices are listed lowest first, and the birefringence is their spread.", "Tensors have x along a and y in the plane of a and b, and a Born tensor is that of the atom at its site's listed position, with a row for each direction of the field. An element's sites are numbered in the structure's order.", "The listed frequencies are harmonic, at Γ and transverse, with each degenerate set given once. Stability away from Γ wasn't calculated.", "The values leave out spin–orbit coupling."], "caution": "Some of these results are doubtful; see the notes after them.", "structure": {"cell": {"a": 8.29, "c": 19.889}, "sites": [["Cs", "2b", 0, 0, 0.25], ["Cs", "4f", "1/3", "2/3", 0.0703], ["Zr", "4f", "1/3", "2/3", 0.6706], ["I", "6h", 0.4937, 0.9874, 0.25], ["I", "12k", 0.1677, 0.3354, 0.5884]], "relaxed_in": "r²SCAN+rVV10", "starting_structure": "a measured one from the Crystallography Open Database"}, "values": {"static_permittivity": 8.38, "electronic_permittivity": 4.77, "ionic_permittivity": 3.61, "refractive_index": 2.18, "principal_refractive_indices": [2.153, 2.153, 2.247], "birefringence": 0.094, "reflectance_below_the_gap": 0.138, "electronic_polarisability_Å3_per_formula_unit": 78.7, "static_permittivity_tensor": [[8.38, 0, 0], [0, 8.38, 0], [0, 0, 8.38]], "electronic_permittivity_tensor": [[4.63, 0, 0], [0, 4.63, 0], [0, 0, 5.05]], "born_charges_e": [{"site": "Cs1", "mean": 1.27, "tensor": [[1.43, 0, 0], [0, 1.43, 0], [0, 0, 0.96]]}, {"site": "Cs2", "mean": 1.45, "tensor": [[1.34, 0, 0], [0, 1.34, 0], [0, 0, 1.68]]}, {"site": "Zr", "mean": 3.11, "tensor": [[3.01, 0, 0], [0, 3.01, 0], [0, 0, 3.32]]}, {"site": "I1", "mean": -1.13, "tensor": [[-0.79, 0, 0], [0, -1.53, 0], [0, 0, -1.06]]}, {"site": "I2", "mean": -1.17, "tensor": [[-0.84, 0, 0], [0, -1.37, -0.59], [0, -0.66, -1.3]]}], "infrared_active_frequencies_cm-1": [33, 43, 46, 46, 49, 67, 77, 82, 113, 116, 168, 183], "permittivity_that_each_adds": [0.95, 0.27, 0.06, 0.57, 0.61, 0.16, 0.09, 0.1, 0.0, 0.03, 0.32, 0.45], "other_optical_frequencies_cm-1": [10, 16, 18, 21, 24, 31, 32, 34, 36, 38, 41, 41, 44, 44, 45, 45, 48, 48, 50, 62, 66, 66, 71, 72, 78, 80, 82, 84, 94, 95, 102, 104, 111, 118, 135, 136, 176, 179, 180, 185, 226, 226], "highest_polar_longitudinal_frequency_cm-1": 197}, "ground_state": {"method": "r²SCAN+rVV10", "program": "dft", "energy_above_hull_meV_per_atom": 0, "magnetic_order": "none"}, "notes_on_the_results": {"notes": ["The least direct gap is only 0.76 eV in r²SCAN+rVV10, whose gaps are usually too narrow, so the electronic permittivity and the figures that grow with it may be too large. In our tests r²SCAN's ε∞ was 7% above measurement in GaAs, but 29% in Cu₂O, whose band edge has d states.", "Of the 3.61 that the ions add to the mean permittivity, 0.95 comes from the vibration at 33 cm⁻¹ (kinetic energy 52% Cs and 47% I), 0.61 from that at 49 cm⁻¹ (87% Cs and 12% I) and 0.57 from that at 46 cm⁻¹ (49% I and 47% Cs). The polar vibrations' mean frequency, weighted by what each adds and taken over inverse squares, is 47 cm⁻¹.", "The lowest optical vibration's kinetic energy is 100% I, and the highest one's 89% Zr and 11% I.", "The lowest frequency is too near zero to tell whether the crystal would distort, since for such a vibration a real one under 20 cm⁻¹ can't be told from an imaginary one.", "The structure's symmetry forbids piezoelectricity.", "The remaining notes are on the crystal's structure and ground state.", "At its size, the gap in r²SCAN+rVV10 is typically 20 to 40% too narrow, by our tests, and can be under half the real one."]}, "run_times": {"this_property": ["r²SCAN+rVV10 finite-difference Γ-point phonons with their ground state (28 atoms, 50 k-points): 3.1 min on 16 vCPUs (AMD EPYC).", "r²SCAN DFPT permittivity and Born charges with their ground state (28 atoms, 50 k-points, further k-points of its own for the field's response): 2.3 min on 16 vCPUs (Intel Xeon).", "Together these used 87 vCPU-minutes."]}}